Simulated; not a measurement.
{"formula": "Ho2Ru2O7", "space_group": "Fd-3m", "property": "magnetic ordering temperature, exchange couplings and magnons", "method": {"name": "r²SCAN linear response, with a classical Monte Carlo", "program": "Our DFT code and UppASD 6.0.2", "known_error": "On insulators it came within a fifth of the measured ordering temperature for 10 of 16 in our first test, but within a quarter for only 3 of 11 in a second, where it gave 0.5 to 5 times the measured one."}, "notes": ["These values belong to the calculated collinear order, which may well not be the real one, and another order would have others.", "The spins are turned slightly, with all the electrons free to relax, and the energy is mapped on E = −Σ J e·e over pairs of unit vectors, so a positive J favours parallel spins.", "The response is on a k-mesh of 64 points, with 452 empty bands and a smearing of 0.05 eV.", "The model leaves out anisotropy, which can hold a collinear order against a small gain.", "The Curie–Weiss temperature is much rougher than an ordering temperature, and can have the wrong sign where couplings compete.", "A coupling's neighbours are the number of such pairs that an atom of its first site has, on average.", "With the same couplings, quantum spins S would have mean-field and Curie–Weiss temperatures (S + 1)/S times as large as these classical ones.", "The remaining notes are on the crystal's structure and ground state.", "Ho is calculated as trivalent, with its 4f electrons held in the core, so their moment and levels are left out. Its PAW file is pslibrary's, regenerated with an added f projector that was set by agreement with VASP.", "r²SCAN can choose the wrong magnetic order, or give one to a crystal that really has none."], "caution": "Some of these results are doubtful; see the notes after them.", "values": {"neel_temperature_without_4f_moments_K": null, "mean_field_temperature_without_4f_moments_K": null, "curie_weiss_temperature_without_4f_moments_K": -438, "model_keeps_the_order": false, "magnon_bandwidth_meV": null, "mean_spins_with_what_they_induce_μB": {"Ru": 1.86}, "chief_couplings": [{"pair": "Ru–Ru", "distance_Å": 3.57, "neighbours": 2, "spins": "opposed", "J_meV": -24.5}, {"pair": "Ru–Ru", "distance_Å": 3.57, "neighbours": 4, "spins": "half opposed", "J_meV": -15.0}, {"pair": "Ru–Ru", "distance_Å": 6.19, "neighbours": 12, "spins": "33% opposed", "J_meV": {"from": -1.0, "to": -0.6}}, {"pair": "Ru–Ru", "distance_Å": 7.15, "neighbours": 4, "spins": "opposed", "J_meV": 1.3}, {"pair": "Ru–Ru", "distance_Å": 7.15, "neighbours": 2, "spins": "parallel", "J_meV": 0.8}, {"pair": "Ru–Ru", "distance_Å": 7.15, "neighbours": 6, "spins": "67% opposed", "J_meV": -0.3}]}, "structure": {"origin_choice": 2, "cell": {"a": 10.108}, "sites": [["Ho", "16c", 0, 0, 0], ["Ru", "16d", 0.5, 0.5, 0.5], ["O", "8a", 0.125, 0.125, 0.125], ["O", "48f", 0.4125, 0.125, 0.125]], "relaxed_in": "r²SCAN", "starting_structure": "a measured one from the Crystallography Open Database"}, "measured": ["The measured magnetic order of its Ho atoms is ferromagnetic, with the Ru moments ordered antiferromagnetically, at 0.3 K, by neutron diffraction, on a powder (Museur et al., arXiv:2411.10078, 2024). The calculation holds the 4f electrons of Ho in the core, and so leaves out their moments.", "The measured magnetic order of its Ru atoms is antiferromagnetic, with the Ho moments ordering ferromagnetically below 1.55 K, at 31 K, by neutron diffraction, on a powder (Museur et al., arXiv:2411.10078, 2024).", "The measured Néel temperature of its Ru atoms is 95 K, by specific heat, on a powder (Museur et al., arXiv:2411.10078, 2024).", "A real order can be non-collinear, or repeat over a longer distance than any of the few arrangements that are calculated."], "ground_state": {"method": "r²SCAN", "program": "our DFT code", "energy_above_hull_meV_per_atom": 0, "magnetic_order_without_4f_moments": "antiferromagnetic", "kind_of_order_is_decided_in_this_method": false}, "notes_on_the_results": {"notes": ["In this calculation it is an insulator, with a gap of 0.12 eV. That is judged on a k-mesh, between whose points so narrow a gap may close. The 4f spins of Ho are left out, since those electrons are held in the core. So these results are for the other spins alone. In the real crystal the 4f spins couple to those, which can change the order, its temperature and its magnons, most where the other spins' own couplings are weak.", "All of one atom's couplings add up to: Ru +53.4 meV. In such a sum each counts as positive where it favours this order. The model fades them out between 7 and 14 Å, and each sum is of the faded ones, though the chief couplings are given whole. Pairs that the crystal's symmetry relates have different couplings in this order, which no Heisenberg model on a rigid lattice would give. The couplings are therefore averaged for all but the magnons, and then add up to: Ru +32.0 meV. In the model, parallel spins lie 73 meV per spin above this order, with the structure held.", "Cooled in UppASD, the model ends in another collinear order, 6.1 meV per spin below this order. That gain is 27.5% of the cooled state's energy. In that state the Ru–Ru pairs at 3.57 Å that are opposed in this order have a mean cosine of 0.00, and the Ru–Ru pairs at 3.57 Å that are parallel in this order have a mean cosine of −1.00.", "In a classical Monte Carlo (UppASD) the cooled state orders at 48 K, against 171 K in mean field. Since that state isn't the collinear order that was calculated, neither of its temperatures is given as a value. Couplings from small turns may not hold so far from the calculated order, so they suggest only that turning some spins would lower it.", "The remaining notes are on the crystal's structure and ground state.", "The magnetic order is undecided, since the states that were compared may fill their orbitals differently.", "In its magnetic order, a distortion shifts atoms by up to 0.02 Å, which is averaged out in the structure that is given.", "Without a U, the gap in r²SCAN of a compound with moments on an open d shell can be several times too narrow.", "The ground state leaves out spin–orbit coupling, which is strong on Ru, and can change or remove the moments, and with them the order and any gap."]}, "run_times": {"this_property": ["Our DFT code, r²SCAN single point (44 atoms, 36 k-points, spin-polarised, light settings): 13 s on 16 vCPUs (AMD EPYC).", "Our DFT code, r²SCAN single point with exchange couplings (44 atoms, 64 k-points, spin-polarised): 34 min on 16 vCPUs (AMD EPYC).", "UppASD, classical Heisenberg Monte Carlo temperature scan with the model's ground state and spin waves (8 spins and 744 couplings per cell, supercells of some thousands of spins): 53 s on 16 vCPUs (AMD EPYC).", "Together these used 9.3 vCPU-hours."]}}